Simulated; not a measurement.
{"formula": "Zr3PtS", "space_group": "Cmcm", "property": "Bader charges", "method": {"name": "r²SCAN, with Bader's analysis of the density", "program": "our DFT code", "known_error": "In our tests on over 100 crystals, our DFT code's and VASP's mean charges of an element differed by 0.01 e in the median, and by about 0.3 e at most, in perchlorates, where our DFT code's match a calculation with all the electrons."}, "notes": ["A Bader charge is not an oxidation state: in a salt it's usually smaller, and in an alloy it also counts how the atoms share the space.", "Our own script averages the atoms' charges, and gives any maximum of the density on a bond between two like atoms of a non-metal or metalloid to those atoms.", "Electrons between the atoms, as in an electride, count as an atom's unless the density has a maximum there.", "The values leave out spin–orbit coupling."], "structure": {"cell": {"a": 3.595, "b": 11.687, "c": 9.427}, "sites": [["Zr", "4c", 0, 0.0701, 0.25], ["Zr", "8f", 0, 0.3536, 0.0673], ["Pt", "4c", 0, 0.7472, 0.25], ["S", "4a", 0, 0, 0]], "relaxed_in": "r²SCAN", "starting_structure": "a calculated one from the Open Quantum Materials Database"}, "values": {"mean_charges_e": {"Zr": 1.43, "Pt": -2.5, "S": -1.78}, "mean_basin_volumes_Å3": {"Zr": 16.1, "Pt": 29.6, "S": 21.1}}, "ground_state": {"method": "r²SCAN", "program": "our DFT code", "energy_above_hull_meV_per_atom": 0, "magnetic_order": "none"}, "run_times": {"this_property": ["Our DFT code, r²SCAN single point with Bader charges (10 atoms, 450 k-points): 33 s on 4 vCPUs (AMD EPYC)."]}}